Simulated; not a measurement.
{"formula": "YSc2Zr2", "space_group": "P4/mbm", "property": "altermagnetism and spin splitting", "method": {"name": "r²SCAN", "program": "The DFT code and BoltzTraP2 26.3.1", "known_error": "Its classing of a given order agreed with a second analysis for all 137 antiferromagnets in our tests, and r²SCAN overstated the largest splitting by 40% in the one metal that we set against photoemission (Yang et al., arXiv:2405.12575)."}, "notes": ["In the calculated order, spins are parallel out to 3.05 Å, and opposed in all of the Sc–Zr pairs at 3.11 Å and in none of the Sc–Sc pairs at 3.44 Å. The real crystal's pattern can be another."], "caution": "The crystal's structure or ground state is in some doubt; see the notes after the results.", "structure": {"cell": {"a": 8.664, "c": 3.44}, "sites": [["Y", "2a", 0, 0, 0], ["Sc", "4h", 0.1721, 0.6721, 0.5], ["Zr", "4g", 0.3775, 0.8775, 0]], "relaxed_in": "r²SCAN", "starting_structure": "a calculated one from the Alexandria database"}, "values": {"is_altermagnet": true, "largest_spin_moment_within_a_sphere_μB": 0.27, "wave_type": "d", "mean_splitting_in_the_top_1_eV_of_filled_states_eV": 0.036, "mean_splitting_in_the_bottom_1_eV_of_empty_states_eV": 0.039, "largest_splitting_in_those_filled_states_eV": 0.223, "largest_spin_polarisation_of_a_current_percent": 9, "is_clearly_below_other_sorts_of_order": null, "best_other_order_less_best_altermagnet_meV_per_magnetic_atom": 4.9}, "ground_state": {"method": "r²SCAN", "program": "dft", "energy_above_hull_meV_per_atom": 106, "magnetic_order": "antiferromagnetic"}, "notes_on_the_results": {"notes": ["It is an altermagnet, of d-wave type. No translation or inversion takes one spin's atoms to the other's, but a fourfold rotation does. So the two spins' bands are split, with a sign that changes across two surfaces through Γ. Of the orders that were searched, the best that isn't an altermagnet lies 4.9 meV per Sc or Zr atom higher. An order that alternates from cell to cell is no altermagnet. For each of the 5 distinct ways to double the cell, the one that is most like this order was also run, with no atom moved from this order's own relaxed structure. The lowest of those, which alternates across the (001) planes, lies 5.1 meV per Sc or Zr atom higher. The energy that is given for the best other order counts the lowest of the doubled cells too.", "The splittings leave out spin–orbit coupling, and are between each band and the same band of the other spin at its k-point. A mean splitting is over a mesh of 251 k-points that is skewed to keep off the planes where symmetry allows no splitting. The largest splitting found in the top 1 eV of the filled states is 0.22 eV, between −0.17 and +0.06 eV from the Fermi level, at a point near k = (0.18, 0.1, 0.31). Bands are paired in order of energy, which understates a splitting where they cross. By BoltzTraP2, at 300 K and with one relaxation time for both spins, a current is polarised by up to 9%, one way along [1 1 0] and the other way along [1 −1 0]. Here k is in the reciprocal axes of the conventional cell.", "The remaining notes are on the crystal's structure and ground state.", "DFT often gives a metal weak moments that the real one lacks, so this one's may not be real."]}, "run_times": {"this_property": ["r²SCAN single point with band energies (10 atoms, 350 k-points, bands at 125 k-points, spin-polarised): 27 s on 16 vCPUs (AMD EPYC).", "BoltzTraP2, band interpolation and Boltzmann transport for one spin (10 atoms, 10 bands, 150 irreducible k-points): 3 s on 16 vCPUs (AMD EPYC).", "r²SCAN single point (10 atoms, 192 k-points, spin-polarised): 47 s on 4 vCPUs (Intel Xeon).", "r²SCAN single point, 5 runs (20 atoms, 96 k-points, spin-polarised): 75 s to 8.1 min each on 16 vCPUs (Intel Xeon), summing to 15 min.", "Together these used 4.1 vCPU-hours."]}}